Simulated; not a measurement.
{"formula": "Mg14NbSb", "space_group": "Amm2", "property": "Bader charges", "method": {"name": "r²SCAN, with Bader's analysis of an all-electron density by linearised augmented plane waves (LAPW), on the structure that was relaxed by PAW", "program": "The DFT code, after a first analysis in the DFT code", "known_error": "LAPW is used since a first analysis by PAW showed a very flat density between the atoms. There a small change of the density can create, remove or multiply the electrons outside the atoms, and the DFT code warns that even a small error or strain can change an atom's charge by over 1 e. We give no figure for LAPW's own error, and these values are for one functional, one volume and one k-mesh, and for its default basis. A larger basis can still change or remove a faint maximum."}, "notes": ["Sites are numbered by element in the order of the structure's list, and are given only where an element's atoms differ by 0.05 e or more.", "A Bader charge is not an oxidation state: in a salt it's usually smaller, and in an alloy it also counts how the atoms share the space.", "Our own script averages the atoms' charges, and gives any maximum of the density on a bond between two like atoms of a non-metal or metalloid to those atoms.", "Electrons between the atoms, as in an electride, count as an atom's unless the density has a maximum there.", "The values leave out spin–orbit coupling.", "The remaining notes are on the crystal's structure and ground state.", "r²SCAN can give a metal moments that are too large, or that the real one lacks, and can choose the wrong order."], "caution": "The crystal's structure or ground state is in some doubt; see the notes after the results.", "values": {"mean_charges_e": {"Mg": 0.51, "Nb": -4.07, "Sb": -2.38}, "charges_of_unlike_sites_e": {"Mg1": -0.82, "Mg2": 0.57, "Mg3": -1.05, "Mg4": 0.96, "Mg5": 0.48, "Mg6": 1.25, "Mg7": 1.02}, "mean_basin_volumes_Å3": {"Mg": 17.0, "Nb": 61.7, "Sb": 45.0}, "electrons_outside_the_atoms_per_formula_unit": 0.65}, "structure": {"cell": {"a": 10.281, "b": 6.239, "c": 10.948}, "sites": [["Mg", "2a", 0, 0, -0.0003], ["Mg", "2a", 0, 0, 0.5], ["Mg", "4c", 0.2483, 0, 0.667], ["Mg", "4c", 0.2528, 0, 0.1621], ["Mg", "4d", 0, 0.2495, 0.2505], ["Mg", "4e", 0.5, 0.2478, 0.2486], ["Mg", "8f", 0.2535, 0.2456, 0.9158], ["Nb", "2b", 0.5, 0, 0.9984], ["Sb", "2b", 0.5, 0, 0.5024]], "relaxed_in": "r²SCAN", "starting_structure": "a calculated one from the Alexandria database"}, "ground_state": {"method": "r²SCAN", "program": "dft", "energy_above_hull_meV_per_atom": 113, "magnetic_order": "antiferromagnetic"}, "notes_on_the_results": {"notes": ["The density has maxima away from the nuclei, whose 0.65 electrons per formula unit belong to no atom.", "Those maxima are faint: on the way to a nearby nucleus the density falls by at most 0.02%. The charges of a formula unit's atoms add up to the electrons outside the atoms, and so depend on them too.", "Without the faint maxima, the charge of one of Mg's sites would be about 0.22 e lower, by a rough estimate that shares each maximum equally among its nearest atoms.", "A run by PAW on the same build, with a cutoff of 700 eV, has 0.63 electrons per formula unit outside the atoms, and the same charges within 0.03 e.", "The LAPW run was spin-polarised, and its cell of 32 atoms ended with an absolute magnetisation of 5.96 μB, for the first analysis's 5.92.", "The remaining notes are on the crystal's structure and ground state.", "Another structure of this formula, one from the Materials Project in space group P-6m2, lies 7 meV per atom below the crystal."]}, "run_times": {"this_property": ["r²SCAN single point with Bader charges (32 atoms, 384 k-points, spin-polarised): 12 min on 16 vCPUs (Intel Xeon).", "r²SCAN all-electron LAPW single point with Bader charges (32 atoms, 384 k-points, spin-polarised): 15 min on 16 vCPUs (Intel Xeon).", "r²SCAN single point with Bader charges (32 atoms, 384 k-points, spin-polarised, 700 eV cutoff): 4.6 min on 16 vCPUs (Intel Xeon).", "Together these used 8.5 vCPU-hours."]}}